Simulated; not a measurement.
{"formula": "La5ZnTe4", "space_group": "I4/m", "property": "electric field gradients and quadrupole couplings", "method": {"name": "r²SCAN+rVV10", "program": "dft", "known_error": "In our tests on 74 crystals, 83 quadrupole couplings of various elements lay typically 10% from the measured ones, and within 25% four times in five, though small ones can be far off."}, "notes": ["The gradients are for atoms at rest. Vzz is the tensor's principal value of largest size. A coupling is the size of eQVzz/h, for the isotope's tabulated quadrupole moment Q (Stone, IAEA, INDC(NDS)-0833, 2021). A site's number counts its element's sites in the structure's order.", "Spin–orbit coupling is left out, which can move the gradients at and beside Te. In our tests it moved some heavy elements' by next to nothing, and Bi's in Bi₂Se₃ by over half."], "caution": "Some of these results are doubtful; see the notes after them.", "values": {"sites": {"La1": {"Vzz_1e21_V_per_m2": -4.96, "asymmetry": 0.0, "Vzz_axis": "along c (towards a neighbouring Zn)", "isotope": "139La", "quadrupole_coupling_size_MHz": 24.7, "highest_NQR_line_MHz": 5.3}, "La2": {"Vzz_1e21_V_per_m2": -2.56, "asymmetry": 0.33, "Vzz_axis": "at right angles to c (along its bonds to Te and Zn)", "isotope": "139La", "quadrupole_coupling_size_MHz": 12.8, "highest_NQR_line_MHz": 2.7}, "Zn": {"Vzz_1e21_V_per_m2": -1.8, "asymmetry": 0.0, "isotope": "67Zn", "quadrupole_coupling_size_MHz": 5.31, "highest_NQR_line_MHz": 1.59}, "Te": {"Vzz_1e21_V_per_m2": 3.92, "asymmetry": 0.55}}}, "structure": {"cell": {"a": 10.152, "c": 6.431}, "sites": [["La", "2a", 0, 0, 0], ["La", "8h", 0.2103, 0.4018, 0], ["Zn", "2b", 0, 0, 0.5], ["Te", "8h", 0.0951, 0.6968, 0]], "relaxed_in": "r²SCAN+rVV10", "starting_structure": "a calculated one from the Alexandria database"}, "ground_state": {"method": "r²SCAN+rVV10", "program": "dft", "energy_above_hull_meV_per_atom": 11, "magnetic_order": "none"}, "notes_on_the_results": {"notes": ["At Zn and Te, a coarser mesh of k-points may change the gradient by up to a quarter, or by 0.04 × 10²¹ V/m² where it is small."]}, "run_times": {"this_property": ["r²SCAN+rVV10 single point with electric field gradients, 2 runs (10 atoms): 22 s (640 k-points) and 34 s (1,215 k-points) on 16 vCPUs (AMD EPYC)."]}}